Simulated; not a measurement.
{"formula": "LiEu2Fe2N3", "space_group": "C2/c", "property": "relaxed structure and formation energy", "method": {"name": "r²SCAN", "program": "dft", "known_error": "On magnetic metals in our tests, it missed measured formation enthalpies by 0.08 eV per atom and volumes by 2% on average. Its competing phases and elements may have used any of our builds. Put on one zero, their energies agreed within 0.13 meV per atom in nine of ten, but about one magnetic run in fifty ended in another state."}, "notes": ["A learned potential took the relaxation's first steps, and DFT finished it. No distortion of lower symmetry was looked for, except any that an order of spins or orbitals brings, so the crystal may be unstable against one.", "The hull is built from a list of measured and predicted phases of these elements, in the same method. Most of those were relaxed by a learned potential and then loosely by DFT, which in a few left the potential's cell as it was.", "In our tests the cohesive energies of 22 transition metals missed by 0.4 eV per atom on average, and a compound carries its elements' errors in proportion.", "A label such as N1 counts that element's sites, in the structure's order.", "Our list of phases has no other structure of this formula, so none was compared.", "r²SCAN can make the volume of a compound of divalent Eu 5% too small. It also binds trivalent Eu too weakly, by about 0.6 eV for each Eu atom beyond its usual error, in our test against measurement.", "r²SCAN can give a metal moments that are too large, or that the real one lacks, and can choose the wrong order."], "caution": "Some of these results are doubtful; see the notes after them.", "structure": {"cell": {"a": 6.435, "b": 11.075, "c": 6.419, "beta": 93.31}, "sites": [["Li", "4e", 0, 0.1871, 0.25], ["Eu", "8f", 0.2436, 0.0672, 0.9041], ["Fe", "8f", 0.1277, 0.2972, 0.6069], ["N", "4e", 0, 0.5794, 0.25], ["N", "8f", 0.1388, 0.1343, 0.523]], "relaxed_in": "r²SCAN", "before_relaxation": {"source": "a guess, made by putting other elements into another crystal's structure, and relaxing or resizing it with learned potentials", "space_group": "C2/c", "cell": {"a": 6.374, "b": 10.874, "c": 6.384, "beta": 92.39}, "sites": [["Li", "4e", 0, 0.1874, 0.25], ["Eu", "8f", 0.2442, 0.0689, 0.903], ["Fe", "8f", 0.1232, 0.2961, 0.6098], ["N", "4e", 0, 0.5724, 0.25], ["N", "8f", 0.139, 0.132, 0.5217]]}}, "values": {"formation_energy_eV_per_atom": -0.785, "energy_above_hull_meV_per_atom": 0, "cohesive_energy_eV_per_atom": 4.49, "band_gap_eV": 0.0, "states_at_fermi_level_per_eV_per_atom": 0.18, "unenhanced_sommerfeld_coefficient_mJ_per_K2_per_mol_of_atoms": 0.43, "density_g_per_cm3": 6.76, "volume_Å3_per_atom": 14.27, "magnetic_order": "ferrimagnetic", "kind_of_order_is_decided_in_this_method": false, "net_moment_μB_per_formula_unit": 14.0, "dimensions_of_bonding": 3, "is_polar": false, "nearest_neighbours_Å": {"Fe–N": 1.86, "Li–N": 2.01, "Eu–N": 2.46}, "neighbours": {"Li": "2 N at 2.01 Å (146° apart), 4 Fe (2 at 2.52 and 2 at 2.68 Å) and 6 Eu (2 at 3.09, 2 at 3.34 and 2 at 3.36 Å)", "Eu": "5 N at 2.46 to 2.69 Å, 3 Li (1 at 3.09, 1 at 3.34 and 1 at 3.36 Å), 5 Fe at 3.10 to 3.54 Å and 5 Eu at 3.54 to 3.76 Å [1 more Fe at 3.74 Å]", "Fe": "3 N (1 at 1.86, 1 at 1.89 and 1 at 1.92 Å), 2 Fe at 2.39 and 2.54 Å, 2 Li at 2.52 and 2.68 Å and 3 Eu (1 at 3.10, 1 at 3.11 and 1 at 3.24 Å)", "N1": "2 Fe at 1.86 Å (86° apart) and 4 Eu (2 at 2.55 and 2 at 2.69 Å)", "N2": "2 Fe at 1.89 and 1.92 Å, 1 Li at 2.01 Å and 3 Eu (1 at 2.46, 1 at 2.61 and 1 at 2.64 Å)"}, "lowest_mixture_of_other_formulas": [{"formula": "Eu3FeN3", "space_group": "P6_3/m", "share_of_atoms": 0.486, "formation_energy_eV_per_atom": -0.991, "structure_is_by_analogy": true}, {"formula": "Li3FeN2", "space_group": "Ibam", "share_of_atoms": 0.25, "formation_energy_eV_per_atom": -0.563, "structure_is_from": "the Materials Project"}, {"formula": "EuFeN2", "space_group": "P3_121", "share_of_atoms": 0.167, "formation_energy_eV_per_atom": -0.747, "structure_is_by_analogy": true}, {"formula": "Fe", "share_of_atoms": 0.097}], "energy_above_that_mixture_meV_per_atom": -38}, "notes_on_the_results": {"notes": ["The states at the Fermi level are averaged over about 0.1 eV. Its bands overlap so little that this average may be what gives it most of them, so they and the Sommerfeld coefficient are only rough.", "Through its 5 N, Eu shares edges with 5 Eu and 1 Fe, and corners with 2 Eu (Eu–N–Eu 101 to 174°) and 8 Fe. Through its 3 N, Fe shares edges with 1 Eu and 1 Fe, and corners with 8 Eu and 1 Fe (Fe–N–Fe 86°). That count leaves out Li.", "The formation energy is relative to bcc Li, distorted bcc Eu (antiferromagnetic in r²SCAN), ferromagnetic bcc Fe and N₂ molecules.", "The relaxed crystal is itself among the listed phases, one built by analogy with a form of LiSr₂Fe₂N₃.", "The magnetic order is undecided, since the lowest states are too close to rank with confidence.", "In its magnetic order, a distortion shifts atoms by up to 0.02 Å, which is averaged out in the structure that is given.", "It has no gap, as the valence and conduction bands overlap, by at least 0.19 eV. r²SCAN puts europium's filled 4f states too high, which often closes a gap, and then makes its magnetic order unreliable. In that functional the crystal's electrons nearly fill whole bands, so the real one may well be a semiconductor."]}, "run_times": {"relaxation_and_ground_state": ["The learned potential PET-OMat, first guess at the structure, which DFT may not use (16 atoms): 12 s on 4 vCPUs (AMD EPYC).", "r²SCAN single point, 2 runs (16 atoms, spin-polarised): 25 s (45 k-points) and 25 s (36 k-points) on 4 vCPUs (AMD EPYC).", "r²SCAN single point, 77 runs (spin-polarised): from 9 s (16 atoms, 144 k-points, light settings) to 57 s (16 atoms, 384 k-points) on 16 vCPUs, summing to 33 min.", "r²SCAN relaxation, 5 runs (spin-polarised): from 28 s (16 atoms, 180 k-points, 7 steps) to 64 s (32 atoms, 90 k-points, 6 steps) on 16 vCPUs, summing to 4.1 min.", "r²SCAN single point with band energies, 4 runs (16 atoms, 384 k-points, spin-polarised): from 55 s (bands at 27 k-points) to 2.0 min (bands at 272 k-points) on 16 vCPUs, summing to 5.2 min.", "Together these used 11 vCPU-hours."]}}